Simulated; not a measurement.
{"formula": "BiScTeO6", "space_group": "P-31c", "property": "Bader charges", "method": {"name": "r²SCAN, with Bader's analysis of the density", "program": "our DFT code", "known_error": "In our tests on over 100 crystals, our DFT code's and VASP's mean charges of an element differed by 0.01 e in the median, and by about 0.3 e at most, in perchlorates, where our DFT code's match a calculation with all the electrons."}, "notes": ["A Bader charge is not an oxidation state: in a salt it's usually smaller, and in an alloy it also counts how the atoms share the space.", "Our own script averages the atoms' charges, and gives any maximum of the density on a bond between two like atoms of a non-metal or metalloid to those atoms.", "The values leave out spin–orbit coupling.", "The remaining notes are on the crystal's structure and ground state.", "With spin–orbit coupling a gap in r²SCAN is usually too narrow, so it needn't be nearer the real one than the gap without."], "structure": {"cell": {"a": 5.357, "c": 9.79}, "sites": [["Bi", "2b", 0, 0, 0], ["Sc", "2c", "1/3", "2/3", 0.25], ["Te", "2d", "2/3", "1/3", 0.25], ["O", "12i", 0.0244, 0.3778, 0.6401]], "relaxed_in": "r²SCAN", "starting_structure": "a calculated one from the Alexandria database"}, "values": {"mean_charges_e": {"Bi": 2.11, "Sc": 2.12, "Te": 3.43, "O": -1.28}, "mean_basin_volumes_Å3": {"Bi": 18.1, "Sc": 8.4, "Te": 8.5, "O": 14.4}}, "ground_state": {"method": "r²SCAN", "program": "our DFT code", "energy_above_hull_meV_per_atom": 24, "magnetic_order": "none"}, "notes_on_the_results": {"notes": ["The remaining notes are on the crystal's structure and ground state.", "Without spin–orbit coupling, a wide gap in r²SCAN of an oxide of Bi is typically within about 10% of the measured edge of absorption."]}, "run_times": {"this_property": ["Our DFT code, r²SCAN single point with Bader charges (18 atoms, 196 k-points): 21 s on 4 vCPUs (AMD EPYC)."]}}